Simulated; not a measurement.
{"formula": "MgRhSn", "space_group": "P-62m", "property": "Mössbauer parameters", "of": {"nucleus": "119Sn"}, "method": {"name": "r²SCAN", "program": "dft", "known_error": "In our tests its isomer shifts missed 27 measured ones by 0.12 mm/s on average, and its splittings were typically a quarter off, and too large for tin(II)."}, "notes": ["The parameters are for atoms at rest. Velocities are for the γ ray of 23.87 keV. The splitting has the sign of eQVzz, for the excited level's tabulated quadrupole moment Q of −132 mb (Stone, IAEA, INDC(NDS)-0833, 2021).", "The isomer shift is against CaSnO₃ or SnO₂, from the density at the nucleus by a straight line that is fitted to the measured shifts of 27 sites. How well it ranks similar crystals hasn't been tested.", "Spin–orbit coupling is left out, which can move the gradients at and beside Sn. In our tests it moved some heavy elements' by next to nothing, and Bi's in Bi₂Se₃ by over half."], "caution": "The crystal's structure or ground state is in some doubt; see the notes after the results.", "structure": {"cell": {"a": 7.495, "c": 3.333}, "sites": [["Mg", "3f", 0.3849, 0, 0], ["Rh", "1a", 0, 0, 0], ["Rh", "2d", "1/3", "2/3", 0.5], ["Sn", "3g", 0.7152, 0, 0.5]], "relaxed_in": "r²SCAN", "starting_structure": "a calculated one from the Alexandria database"}, "values": {"sites": {"Sn": {"isomer_shift_mm_per_s": 1.78, "quadrupole_splitting_mm_per_s": -1.12, "Vzz_1e21_V_per_m2": 13.1, "asymmetry": 0.4, "Vzz_axis": "along c"}}}, "ground_state": {"method": "r²SCAN", "program": "dft", "energy_above_hull_meV_per_atom": 46, "magnetic_order": "none"}, "notes_on_the_results": {"notes": ["By Löwdin's projections, Sn's valence shell holds 1.52 s and 3.11 p electrons, of which the p orbital along the axis of Vzz holds 0.92 electrons, and the two across it 1.09 each on average. These counts move charge from anions to cations, so they compare only between sites with like neighbours, and to about 0.03 electron. In our tests an imbalance of under 0.2 electron followed the gradient poorly. In a few test crystals an s electron was worth about +3.6 mm/s of shift, and a p electron −0.4.", "The remaining notes are on the crystal's structure and ground state.", "Another structure of this formula, one from Alexandria in space group P4/nmm, lies 36 meV per atom below the crystal."]}, "run_times": {"this_property": ["r²SCAN single point with electric field gradients (9 atoms, 3,025 k-points): 18 s on 16 vCPUs (AMD EPYC).", "r²SCAN single point with electric field gradients (9 atoms, 1,539 k-points): 20 s on 4 vCPUs (AMD EPYC).", "r²SCAN single point (9 atoms, 735 k-points): 26 s on 4 vCPUs (AMD EPYC).", "Together these used 7.9 vCPU-minutes."]}}